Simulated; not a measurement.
{"title": "Ni dissolved in RuAl", "series": ["Guests in RuAl, on the Al site", "Guests in RuAl, on the Ru site", "Ni in intermetallic compounds, on a host atom's site"], "method": "Plane-wave PAW DFT in our DFT code, in a neutral periodic cell of the ideal crystal, of fixed size, at 0 K, with no zero-point energy or spin–orbit coupling. The learned potential PET-MAD-S 1.6 proposed starting structures, and gives none of the values. r²SCAN relaxed them with quicker settings: a 2×2×2 k-mesh, a smearing of 0.2 eV, coarser grids, larger cores for a host's late metals, and plane waves that fade out around 390 eV. r²SCAN's energies are single points at those structures, on a 5×5×5 mesh (interpolated from a coarser one) with that cutoff at 510 eV and a search for lower electronic and magnetic states, and are extrapolated from a smearing of 0.1 eV to none. PBEsol, RPBE and optB86b-vdW gave single points on the coarse mesh, with spin only where r²SCAN has moments and with those structures stretched to each one's own lattice, and take r²SCAN's correction for the mesh.", "definitions": "A solution energy is that of putting one guest atom in the crystal, and is positive where that costs energy. The guest comes from face-centred cubic Ni, whose atoms' moments, in μB, are 0.7 in r²SCAN, 0.6 in PBEsol, 0.7 in RPBE and 0.6 in optB86b-vdW. A removed host atom goes to a reservoir at either of two limits. Each is where the host meets that pure element (hexagonal close-packed Ru; face-centred cubic Al) or, if that comes first, where the other element's vacancies cost nothing. Each method has its own limits, which are named as in r²SCAN. These are outer bounds, which ignore antisites, the host's other compounds and any that the guest would form. A relaxation volume is by how much the defect would swell a free crystal, from the cell's pressure. The strain energy is roughly what that swelling would take off the solution energy, and hasn't been taken off. A route's highest saddle includes the making of any vacancy, and so is its activation energy in equilibrium, along its easiest direction. Routes and sites that aren't listed aren't compared, and may be lower.", "known_errors": "These solution energies haven't been checked against measurements. In compounds, activation energies were on average 51% off the measured ones, and 9 of 10 were too high. That misses our mark for the values. In tests, a final mesh 1.6 times as dense moved 9 solution energies by 0.03 eV on average (0.9% of their size, and 0.06 eV at most). Cells of twice the size moved 15 solution energies by 0.05 eV on average (1.4% of their size, and 0.19 eV at most). VASP in our DFT code's place moved 9 solution energies by 0.01 eV on average (0.3% of their size, and 0.03 eV at most).", "doubts": ["Some of these results are doubtful; see the notes after them."], "host": {"name": "RuAl", "structure": "CsCl type", "space_group": "Pm-3m (221)", "r²SCAN lattice constants, Å": [2.983, 2.983, 2.983], "r²SCAN bulk modulus, GPa": 220, "supercell": "108 sites, at least 12.66 Å from their images", "formation energy, eV per atom": {"r²SCAN": -0.71, "PBEsol": -0.63, "RPBE": -0.63, "optB86b-vdW": -0.63}, "r²SCAN mean Bader charges, e": {"Ru": -2.12, "Al": 2.12}, "r²SCAN chemical potentials, in eV from the pure elements'": {"Ru-rich": {"Ru": 0.0, "Al": -1.42}, "Al-rich": {"Ru": -1.42, "Al": 0.0}}}, "sites": {"on the Ru site": {"solution energy, eV": {"against pure Ru": {"r²SCAN": -0.27, "PBEsol": -0.32, "RPBE": -0.29, "optB86b-vdW": -0.32}, "Ru-rich": {"r²SCAN": -0.27, "PBEsol": -0.32, "RPBE": -0.29, "optB86b-vdW": -0.32}, "Al-rich": {"r²SCAN": -1.69, "PBEsol": -1.57, "RPBE": -1.56, "optB86b-vdW": -1.57}}, "agreement": "r²SCAN, PBEsol, RPBE and optB86b-vdW put its value against pure Ru from -0.32 to -0.27 eV, a spread of 19% of r²SCAN's value.", "in r²SCAN": {"guest's nearest atoms' distances, Å": {"Al": [2.58, 2.59, 2.59, 2.59, 2.59, 2.59, 2.59, 2.59], "Ru": [2.95, 2.95, 2.95, 2.95, 2.95, 2.95]}, "guest's Bader charge, e": -1.07, "guest's Bader volume, Å³": 15.9, "guest's moment, μB": 0.0, "relaxation volume, Å³": -2.6, "those distances in the perfect crystal, Å": {"Al": [2.58, 2.58, 2.58, 2.58, 2.58, 2.58, 2.58, 2.58], "Ru": [2.98, 2.98, 2.98, 2.98, 2.98, 2.98]}, "guest's distance from the site, Å": 0.0, "largest move of a host atom, Å": 0.03, "strain energy of the fixed cell, eV": 0.0, "atoms around the guest (x y z from it, Å)": "Al 1.49 1.49 1.49; Al 1.49 -1.49 -1.49; Al -1.49 1.49 -1.49; Al 1.49 1.49 -1.49; Al -1.49 1.49 1.49; Al -1.49 -1.49 -1.49; Al 1.49 -1.50 1.49; Al -1.49 -1.49 1.49; Ru 0.00 0.00 -2.95; Ru 0.00 0.00 2.95; Ru 0.00 2.95 0.00; Ru 2.95 0.00 0.00; Ru -2.95 0.00 0.00; Ru 0.00 -2.95 0.00"}}, "on the Al site": {"solution energy, eV": {"against pure Al": {"r²SCAN": 1.95, "PBEsol": 1.85, "RPBE": 1.79, "optB86b-vdW": 1.81}, "Ru-rich": {"r²SCAN": 0.53, "PBEsol": 0.6, "RPBE": 0.52, "optB86b-vdW": 0.56}, "Al-rich": {"r²SCAN": 1.95, "PBEsol": 1.85, "RPBE": 1.79, "optB86b-vdW": 1.81}}, "agreement": "r²SCAN, PBEsol, RPBE and optB86b-vdW put its value against pure Al from 1.79 to 1.95 eV, a spread of 8% of r²SCAN's value.", "in r²SCAN": {"guest's nearest atoms' distances, Å": {"Ru": [2.54, 2.54, 2.54, 2.54, 2.54, 2.54, 2.54, 2.54], "Al": [2.99, 2.99, 2.99, 2.99, 2.99, 2.99]}, "guest's Bader charge, e": 0.06, "guest's Bader volume, Å³": 10.5, "guest's moment, μB": 0.0, "relaxation volume, Å³": -2.4, "those distances in the perfect crystal, Å": {"Ru": [2.58, 2.58, 2.58, 2.58, 2.58, 2.58, 2.58, 2.58], "Al": [2.98, 2.98, 2.98, 2.98, 2.98, 2.98]}, "guest's distance from the site, Å": 0.0, "largest move of a host atom, Å": 0.04, "strain energy of the fixed cell, eV": 0.0, "atoms around the guest (x y z from it, Å)": "Ru -1.47 -1.47 1.47; Ru 1.47 -1.47 -1.47; Ru 1.47 1.47 1.47; Ru 1.47 -1.47 1.47; Ru -1.47 -1.47 -1.47; Ru 1.47 1.47 -1.47; Ru -1.47 1.47 -1.47; Ru -1.47 1.47 1.47; Al 0.00 0.00 -2.99; Al 0.00 0.00 2.99; Al 2.99 0.00 0.00; Al -2.99 0.00 0.00; Al 0.00 2.99 0.00; Al 0.00 -2.99 0.00"}}}, "compared": {"Ru-rich": {"lowest of these sites": {"r²SCAN": "Ru site", "PBEsol": "Ru site", "RPBE": "Ru site", "optB86b-vdW": "Ru site"}, "each route's highest saddle over the guest on its lowest site, eV": {"by Ru vacancies": {"r²SCAN": 3.96, "PBEsol": 4.11, "RPBE": 3.7, "optB86b-vdW": 3.86}, "by Al vacancies": {"r²SCAN": 6.42, "PBEsol": 6.63, "RPBE": 5.95, "optB86b-vdW": 6.27}}, "lowest of these routes": {"r²SCAN": "by Ru vacancies", "PBEsol": "by Ru vacancies", "RPBE": "by Ru vacancies", "optB86b-vdW": "by Ru vacancies"}}, "Al-rich": {"lowest of these sites": {"r²SCAN": "Ru site", "PBEsol": "Ru site", "RPBE": "Ru site", "optB86b-vdW": "Ru site"}, "each route's highest saddle over the guest on its lowest site, eV": {"by Ru vacancies": {"r²SCAN": 2.53, "PBEsol": 2.86, "RPBE": 2.43, "optB86b-vdW": 2.61}, "by Al vacancies": {"r²SCAN": 10.69, "PBEsol": 10.38, "RPBE": 9.76, "optB86b-vdW": 10.04}}, "lowest of these routes": {"r²SCAN": "by Ru vacancies", "PBEsol": "by Ru vacancies", "RPBE": "by Ru vacancies", "optB86b-vdW": "by Ru vacancies"}}}, "notes_on_the_results": {"doubts": ["The route by Al vacancies has doubts, which its own record lists."]}, "run_times": ["r²SCAN relaxation of the perfect supercell, in our DFT code (108 atoms): 33 s on 16 vCPUs (AMD EPYC).", "r²SCAN single points at the full cutoff, on the fine mesh with a search for lower electronic states, and on the coarse mesh, in our DFT code, 3 runs (108 atoms): 1,324 to 1,782 s each on 16 vCPUs (AMD EPYC).", "single points in PBEsol, RPBE, optB86b-vdW, in our DFT code, 3 runs (108 atoms): 134 to 142 s each on 8 vCPUs (AMD EPYC).", "relaxations of a reference crystal or molecule in each functional, in our DFT code, 8 runs (1 to 4 atoms): 4 to 18 s each on 8 vCPUs (AMD EPYC).", "a search for single sites' forms with the learned potential PET-MAD-S 1.6, which only proposes structures, 2 runs (108 atoms): 98 to 102 s each on 4 vCPUs (AMD EPYC).", "r²SCAN relaxations of one site, in our DFT code, 2 runs (108 atoms): 81 to 99 s each on 8 vCPUs (AMD EPYC)."]}